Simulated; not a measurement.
{"formula": "TlSrTiCl6", "space_group": "Cc", "property": "refractive index and optical absorption", "method": {"name": "r²SCAN+U+rVV10 by independent particles, moved to HSE06's gap, without excitons, local fields, phonons or spin–orbit coupling", "program": "dft", "known_error": "We have no test on magnets, and in our tests on 54 other crystals with direct gaps over 1.2 eV, it missed the refractive index measured below the gap by 3% on average."}, "notes": ["In a magnet one shift for all transitions is crude, and those within an ion's own shell, which colour many such crystals, are missing. If p, d or f levels of Tl form a band edge, spin–orbit coupling mixes them, which can brighten a weak or forbidden transition, though not one that parity forbids.", "The onsets share the error of HSE06's gap. In our tests on 44 magnetic insulators of 3d metals, HSE06 missed the measured gap, mostly an edge of absorption, by 0.7 eV on average, and was usually too wide.", "Coordinates of k are in the reciprocal axes of the conventional cell.", "The remaining notes are on the crystal's structure and ground state.", "In our tests on five chlorides and bromides, the gap in r²SCAN with a U was up to 1.5 eV too narrow.", "r²SCAN+U+rVV10 can choose the wrong magnetic order, or give one to a crystal that really has none.", "A U can give moments to a compound with one d electron that really has none, as it does the metal SrVO₃, and VO₂, whose ions really pair.", "With a U, an order of the d orbitals can distort a crystal far more than it really does."], "caution": "The crystal's structure or ground state is in some doubt; see the notes after the results.", "values": {"refractive_index_at_long_wavelengths": 1.91, "electronic_permittivity": 3.65, "refractive_index_at_589_nm": 1.96, "refractive_index_at_589_nm_by_polarisation": {"nearly perpendicular to the ab plane": 1.93, "along b": 1.97, "at 3° from a": 1.98}, "birefringence_at_long_wavelengths": 0.046, "birefringence_at_589_nm": 0.05, "abbe_number": null, "onset_of_direct_absorption_at_1_per_μm_eV": 2.81, "onset_above_band_gap_eV": 0.19, "onset_of_direct_absorption_at_10_per_μm_eV": 4.7, "direct_absorption_at_589_nm_per_μm": 0, "efficiency_of_an_ideal_solar_cell_0.5_μm_thick_by_direct_absorption_percent": 2.4}, "structure": {"cell": {"a": 6.834, "b": 12.068, "c": 11.212, "beta": 90.28}, "sites": [["Tl", "4a", 0, 0.0009, 0], ["Sr", "4a", 0.0009, 0.3341, 0.2942], ["Ti", "4a", 0.0014, 0.3328, 0.86], ["Cl", "4a", 0.0762, 0.1641, 0.7465], ["Cl", "4a", 0.2033, 0.4538, 0.7417], ["Cl", "4a", 0.2058, 0.125, 0.2443], ["Cl", "4a", 0.2719, 0.2787, 0.9867], ["Cl", "4a", 0.2858, 0.2714, 0.4894], ["Cl", "4a", 0.4484, 0.0032, 0.4848]], "relaxed_in": "r²SCAN+U+rVV10 (U = 1.4 eV on Ti)", "starting_structure": "a calculated one from the Alexandria database"}, "ground_state": {"method": "r²SCAN+U+rVV10", "program": "dft", "energy_above_hull_meV_per_atom": 36, "magnetic_order": "ferromagnetic", "kind_of_order_is_decided_in_this_method": false}, "notes_on_the_results": {"notes": ["Every transition is moved up by 0.98 eV, which makes the least direct gap 2.67 eV, as in HSE06. The band gap in HSE06 is 2.62 eV, and without phonons nothing is absorbed between the two.", "The transition across r²SCAN+U+rVV10's least direct gap, at the zone-boundary point k = (0, 1, 0), is forbidden or nearly so: its Kane energy 2|p|²/m is under 0.01 eV. The first transition at that point whose mean Kane energy is 1 eV or more lies 2.27 eV higher.", "The polarisations' onsets lie close together: their spread, from where one reaches 1 per μm to where all do, is 0.05 eV.", "Up to 10 eV, the mean ε₂, smoothed by 0.1 eV, has 7 peaks, of which the lowest in energy and the most prominent are 0.14 at 2.9 eV, 1.5 at 4.9 eV, 5.4 at 6.9 eV and 5.1 at 8.1 eV.", "The mean index rises by 0.0430 from 656 to 486 nm, for an Abbe number of 22.3, which doesn't count, since the crystal absorbs at or near those wavelengths.", "Sunlight (AM1.5G) offers 4.9 mA/cm² above the band gap of 2.62 eV, of which a film 500 nm thick on a mirror, with no reflection at its front, absorbs 1.1 by direct transitions. With only the radiative loss of a perfect absorber with that gap, a film's efficiency would be 2.4%.", "The remaining notes are on the crystal's structure and ground state.", "The crystal's relaxation moved far from the starting structure.", "The crystal's relaxation began in space group P-31c with 18 atoms in the primitive cell, and didn't keep that symmetry.", "The magnetic order is undecided, since the lowest states are too close to rank with confidence.", "The gap depends on the order: in r²SCAN+U+rVV10 and on the same k-points, another state, with opposed spins and no net moment, has a gap that is 0.08 eV wider."]}, "run_times": {"this_property": ["HSE06 single point with band energies (18 atoms, 18 k-points, bands at 4 k-points, spin-polarised): 2.3 min on 16 vCPUs (Intel Xeon).", "r²SCAN+U+rVV10 single point with independent-particle optics (18 atoms, 96 k-points, 24-point k-mesh for the optics, 182 bands, k·p interpolation between the k-points, spin-polarised): 2.5 min on 16 vCPUs (Intel Xeon).", "r²SCAN+U+rVV10 single point with independent-particle optics (18 atoms, 96 k-points, 1 k-point for the optics, 52 empty bands, spin-polarised): 1.7 min on 16 vCPUs (AMD EPYC).", "Together these used 1.7 vCPU-hours."]}}